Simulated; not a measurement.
{"formula": "RbPbCl3", "space_group": "Pm-3m", "property": "Seebeck coefficient against doping and temperature", "of": {"carriers": "electrons"}, "method": {"name": "Boltzmann equation at a constant relaxation time, on r²SCAN's bands with spin–orbit coupling and without rVV10", "program": "The DFT code and BoltzTraP2 26.3.1", "known_error": "In our only tests with gaps over 1 eV in r²SCAN, on three oxides and TiCoSb, whose gaps reach 2.2 eV, it fell short of all 14 measured coefficients, typically by a third."}, "notes": ["BoltzTraP2 interpolated the bands from 43 k-points that symmetry leaves distinct, and misses further points near the edges by about 1 meV.", "Each mass is that of one parabolic band with as many electrons and the same conductivity or Seebeck coefficient.", "While one sign of carrier conducts, the coefficient depends on how the relaxation time changes with energy, and not on its length. The second set of values has scattering in proportion to the density of states, which in doped crystals missed measurements by more, nearly always falling short, and sometimes had the wrong sign.", "Doping only moves the Fermi level in the static crystal's bands, which is crude at 10²¹ per cm³. Phonon drag and polarons are left out, and whether the crystal can be so doped or so heated isn't calculated.", "The remaining notes are on the crystal's structure and ground state.", "Without spin–orbit coupling, the gap in r²SCAN+rVV10 of a halide of Tl or Pb is typically about 10% too narrow.", "With spin–orbit coupling a gap in r²SCAN+rVV10 is usually too narrow, so it needn't be nearer the real one than the gap without."], "caution": "Some of these results are doubtful; see the notes after them.", "structure": {"cell": {"a": 5.612}, "sites": [["Rb", "1a", 0, 0, 0], ["Pb", "1b", 0.5, 0.5, 0.5], ["Cl", "3c", 0, 0.5, 0.5]], "relaxed_in": "r²SCAN+rVV10", "starting_structure": "a calculated one from the Materials Cloud three-dimensional crystals database, as copied in the data set Massive Atomic Diversity"}, "values": {"net_doping_per_cm3": [1e+18, 1e+19, 1e+20, 1e+21], "seebeck_coefficient_microvolt_per_K": {"300 K": [-281, -114, -36, null], "600 K": [-378, -193, -71, null], "900 K": [-440, -250, -106, null]}, "seebeck_coefficient_with_scattering_by_density_of_states_microvolt_per_K": {"300 K": [-227, -70, -9, null], "600 K": [-314, -133, -22, null], "900 K": [-368, -180, -40, null]}, "conductivity_over_relaxation_time_1e18_per_ohm_m_s": {"300 K": [0.14, 1.3, 8.9, null], "600 K": [0.12, 1.2, 8.7, null], "900 K": [0.11, 1.0, 8.4, null]}, "undoped_seebeck_coefficient_microvolt_per_K": {"600 K": 72, "900 K": 52}, "undoped_seebeck_coefficient_with_scattering_by_density_of_states_microvolt_per_K": {"600 K": 172, "900 K": 126}, "undoped_conductivity_over_relaxation_time_1e18_per_ohm_m_s": {"600 K": 6.1e-05, "900 K": 0.0033}, "undoped_carriers_of_each_sign_per_cm3": {"600 K": 230000000000000.0, "900 K": 1.4e+16}, "fermi_level_above_the_conduction_band_bottom_eV": {"300 K": [-0.02, 0.07, 0.31, null], "600 K": [-0.1, 0.04, 0.3, null], "900 K": [-0.2, -0.01, 0.28, null]}, "conductivity_mass_in_electron_masses": {"300 K": [0.21, 0.22, 0.32, null], "600 K": [0.23, 0.24, 0.32, null], "900 K": [0.26, 0.27, 0.34, null]}, "seebeck_mass_in_electron_masses": {"300 K": [0.19, 0.2, 0.26, null], "600 K": [0.2, 0.21, 0.26, null], "900 K": [0.22, 0.23, 0.28, null]}, "highest_power_factor_over_relaxation_time_1e10_W_per_m_K2_s": {"300 K": 1.7, "600 K": 4.7, "900 K": 10}, "doping_at_that_power_factor_per_cm3": {"300 K": 8e+18, "600 K": 3e+19, "900 K": 3e+20}, "seebeck_coefficient_at_that_power_factor_microvolt_per_K": {"300 K": -130, "600 K": -126, "900 K": -73}, "with_a_coefficient_of_at_least_100_microvolt_per_K": {"highest_power_factor_over_relaxation_time_1e10_W_per_m_K2_s": {"900 K": 9.5}, "doping_at_that_power_factor_per_cm3": {"900 K": 1e+20}, "seebeck_coefficient_at_that_power_factor_microvolt_per_K": {"900 K": -101}}, "gap_of_these_bands_eV": 1.05}, "ground_state": {"method": "r²SCAN+rVV10", "program": "dft", "energy_above_hull_meV_per_atom": 91, "magnetic_order": "none"}, "notes_on_the_results": {"notes": ["The bands have a gap of 1.05 eV, against a gap of 2.35 eV without spin–orbit coupling.", "Within 0.3 eV of their bottom, the conduction bands have minima at R (one valley). Valleys with a barrier of under 15 meV between them count as one.", "The undoped values hang on the gap, and the coefficient above all on the assumption that electrons and holes have the same relaxation time. At 600 and 900 K they hold only for a perfect crystal, since a real one's defects can outnumber so few carriers. At 300 K the gap is too wide for the sums to give them.", "A null Seebeck coefficient at one doping is where the Fermi level would lie over 0.5 eV beyond the gap, which wasn't calculated.", "The highest power factor is sought among the dopings of 10¹⁷ to 10²¹ per cm³ that give the coefficient the carriers' own sign, and leave the Fermi level within 0.5 eV of the gap. At 900 K it is still rising at one of those limits. At 900 K its coefficient is under 100 μV/K in size, so the carriers' own conduction of heat would leave a poor thermoelectric.", "The remaining notes are on the crystal's structure and ground state.", "Another structure of this formula, one built by analogy with a form of RbPbI₃, in space group Pnma, lies 72 meV per atom below the crystal."]}, "run_times": {"this_property": ["r²SCAN single point, 2 runs (5 atoms): 7 s (54 k-points) and 8 s (256 k-points) on 4 vCPUs (AMD EPYC).", "r²SCAN single point with band energies, 2 runs (5 atoms, 54 k-points): 7 s (bands at 11 k-points) and 9 s (bands at 36 k-points) on 4 vCPUs (AMD EPYC).", "r²SCAN+SOC single point with band energies, 4 runs (5 atoms, 54 k-points): from 8 s (bands at 2 k-points) to 19 s (bands at 31 k-points) on 4 vCPUs (Intel Xeon), summing to 58 s.", "BoltzTraP2, band interpolation and Boltzmann transport (5 atoms, 2 bands, 43 irreducible k-points): 4 s on 4 vCPUs (Intel Xeon).", "BoltzTraP2, band interpolation and search for valleys (5 atoms, 2 bands, 43 irreducible k-points): 4 s on 4 vCPUs (Intel Xeon).", "Together these used 6.5 vCPU-minutes."]}}